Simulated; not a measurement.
{"material": "amorphous B₅₃Si₄₇ oxide", "family": "silicate glasses and oxynitrides", "design": {"base": "B", "second": "Si", "second_percent": 47, "third": null, "third_percent": 0, "fourth": null, "fourth_percent": 0, "nitrogen": 0}, "nominal_atomic_percent": {"B": 19.38, "O": 63.44, "Si": 17.18}, "method": "One cell of this glass, which learned potentials quenched from the melt and DFT then relaxed. One cell's values scatter about the glass's. Springs kept the hot anions from pairing. So fast a quench leaves more disorder than a real glass has, and the composition may really crystallise or unmix. VASP then calculated the cells in r²SCAN+rVV10 at one k-point, without spin. A cell counts as relaxed if no force is over 0.15 eV/Å. A learned potential proposes how the ions follow a strain or a field, and directions in which it slides are pinned. That can leave one cell's modulus a fifth too high. The moduli are Voigt's averages, an upper bound. Neighbours are counted within 1.32 times the cation's usual distance to its three nearest anions, and their means are over the cations. The mean bond length averages each kind of bond's median. The formation energy is from the elements' crystals and molecules, whose runs had their own cutoff and k-meshes, with no correction. The electrons' responses are plain r²SCAN's. The spectrum is of independent electrons on a finer mesh, with the empty bands raised by HSE06's shift. Tauc's line is fitted where α is 30,000 to 200,000 per cm, and no gap is given where it ends well below the cells' lowest transitions. The index is at 633 nm, from ε∞ in a finite field, with that spectrum's dispersion.", "check_against_measurements": {"summary": "Against measurements on dense films and bulk glasses of oxides and oxynitrides, this method's mean error, and its root-mean-square error in a change, were: density 1% low and 5% (45 cases); Young's modulus 18% low and 21% (29 cases); index 1% high and 3% (34 cases); dielectric constant κ 3% low and 37% (76 cases); Tauc gap 13% low and 23% (31 cases, and 1 with no value). Over amorphous materials of all sorts, they were 1% high and 2% for 50 bond lengths, and 1% high and 13% for 53 coordination numbers. No formation energy or thermal conductivity was compared.", "properties": {"density": {"bar": "met", "least_change_taken_as_resolved": "12%"}, "Young's modulus": {"bar": "missed, with an error in a change of 21% (23% among films), against a bar of 11% and 64% for predicting no change", "least_change_taken_as_resolved": "26%"}, "refractive index": {"bar": "missed, with an error in a change of 4.1% among films, against a bar of 3.5% and 19% for predicting no change", "least_change_taken_as_resolved": "7%"}, "dielectric constant κ": {"bar": "missed, with an error in a change of 37% (45% among films), against a bar of 15% and 90% for predicting no change", "least_change_taken_as_resolved": "57%"}, "Tauc gap": {"bar": "missed, with an error in a change of 23%, against a bar of 9% and 39% for predicting no change", "least_change_taken_as_resolved": "26%"}, "mean bond length": {"bar": "missed, with an error in a change of 2.7% among films, against a bar of 2% and 22% for predicting no change", "least_change_taken_as_resolved": "4%"}, "mean coordination number": {"bar": "missed, with an error in a change of 13% (15% among films), against a bar of 10% and 69% for predicting no change", "least_change_taken_as_resolved": "17%"}}}, "atoms_in_the_cell": {"B": 20, "O": 64, "Si": 17}, "density_g_per_cm3": 2.007, "youngs_modulus_gpa": 34.608, "mean_coordination": 3.459, "mean_bond_length_angstrom": 1.498, "formation_energy_ev_per_atom": -2.773, "static_dielectric_constant": 3.536, "refractive_index": 1.457, "tauc_gap_ev": 8.129, "bulk_modulus_gpa": 16.751, "shear_modulus_gpa": 14.973, "electronic_dielectric_constant": 2.1, "hse06_gap_between_levels_at_gamma_ev": 7.554, "failures": [], "structure_from_the_learned_potential": {"cubic_cell_side_angstrom": 11.155, "positions_angstrom": {"B": [[9.655, 3.713, 7.862], [2.772, 6.989, 6.234], [2.766, 3.609, 10.267], [1.164, 5.63, 10.333], [3.613, 8.913, 7.305], [10.427, 5.92, 8.572], [5.903, 1.255, 6.449], [0.078, 1.642, 10.705], [10.255, 9.705, 0.528], [11.063, 6.754, 2.8], [6.176, 3.513, 5.519], [9.077, 7.948, 7.987], [1.808, 6.722, 1.167], [2.786, 9.724, 0.179], [6.776, 7.118, 8.327], [4.544, 10.505, 5.627], [0.711, 9.572, 9.724], [5.783, 10.149, 3.51], [10.699, 2.656, 3.995], [7.62, 3.585, 9.379]], "O": [[3.686, 3.01, 11.08], [6.789, 7.318, 9.684], [2.457, 3.095, 9.045], [5.628, 4.352, 6.436], [4.995, 0.235, 6.556], [6.928, 1.299, 7.344], [8.739, 3.153, 8.698], [10.444, 0.253, 6.785], [1.027, 2.127, 0.41], [3.822, 9.422, 6.032], [9.497, 3.219, 4.297], [7.841, 6.848, 3.283], [6.021, 6.704, 5.148], [10.758, 7.368, 3.977], [0.47, 1.368, 9.43], [11.012, 9.317, 1.597], [4.003, 10.181, 10.949], [10.118, 6.104, 2.084], [3.164, 6.761, 1.071], [1.224, 6.783, 2.395], [10.437, 2.925, 7.102], [4.166, 4.509, 2.096], [5.595, 0.285, 9.405], [9.021, 10.267, 0.704], [8.189, 0.385, 9.515], [2.995, 0.525, 9.03], [7.886, 7.392, 7.601], [5.272, 2.121, 1.82], [5.796, 2.197, 5.483], [5.283, 6.836, 2.609], [2.503, 9.664, 1.506], [1.342, 9.357, 3.812], [2.872, 7.776, 7.364], [0.208, 1.892, 4.901], [6.264, 10.855, 2.457], [6.66, 2.648, 9.569], [1.81, 7.162, 5.306], [0.706, 9.766, 8.376], [7.417, 1.17, 0.656], [8.143, 4.388, 2.296], [7.569, 1.906, 3.114], [3.675, 5.988, 6.058], [2.184, 4.774, 10.665], [1.893, 9.376, 10.355], [7.508, 4.848, 9.849], [10.673, 9.65, 10.385], [5.651, 6.616, 7.744], [4.177, 9.42, 8.419], [6.307, 8.928, 3.8], [10.106, 7.247, 8.586], [0.032, 8.996, 6.006], [9.277, 9.26, 7.71], [0.1, 2.854, 2.765], [2.717, 2.363, 2.325], [0.326, 5.396, 9.285], [0.928, 0.4, 2.421], [5.448, 5.753, 0.2], [1.003, 6.674, 0.04], [9.977, 1.43, 0.011], [9.738, 5.078, 7.764], [1.545, 1.572, 7.096], [4.83, 10.711, 4.309], [7.959, 6.461, 0.69], [7.048, 4.02, 4.617]], "Si": [[6.864, 1.138, 8.957], [1.91, 1.629, 8.664], [0.718, 8.231, 4.79], [1.155, 9.964, 2.345], [5.267, 5.931, 6.331], [1.203, 1.933, 2.02], [8.656, 0.484, 11.06], [6.888, 6.074, 10.709], [10.694, 9.885, 7.246], [0.041, 1.65, 6.492], [4.198, 10.684, 9.408], [8.073, 3.367, 3.548], [4.503, 5.973, 1.501], [6.582, 1.22, 2.027], [8.512, 5.962, 2.117], [6.357, 7.325, 3.708], [3.971, 3.008, 1.527]]}}, "structure_relaxed_by_dft": {"cubic_cell_side_angstrom": 11.243, "positions_angstrom": {"B": [[9.723, 3.731, 7.96], [2.823, 7.11, 6.263], [2.735, 3.627, 10.368], [1.167, 5.68, 10.446], [3.656, 9.032, 7.361], [10.531, 5.962, 8.648], [5.948, 1.31, 6.528], [0.073, 1.609, 10.801], [10.336, 9.766, 0.499], [11.148, 6.806, 2.827], [6.236, 3.586, 5.569], [9.177, 8.002, 8.043], [1.836, 6.763, 1.195], [2.787, 9.808, 0.148], [6.838, 7.18, 8.413], [4.622, 10.621, 5.685], [0.714, 9.651, 9.768], [5.849, 10.226, 3.516], [10.777, 2.634, 4.032], [7.668, 3.613, 9.487]], "O": [[3.674, 3.018, 11.156], [6.826, 7.35, 9.777], [2.409, 3.119, 9.144], [5.68, 4.456, 6.455], [5.043, 0.282, 6.612], [6.961, 1.346, 7.444], [8.793, 3.194, 8.802], [10.531, 0.248, 6.845], [1.005, 2.114, 0.429], [3.883, 9.543, 6.086], [9.555, 3.176, 4.296], [7.892, 6.903, 3.276], [6.131, 6.81, 5.198], [10.861, 7.422, 4.013], [0.49, 1.324, 9.534], [11.089, 9.402, 1.582], [4.002, 10.294, 11.022], [10.188, 6.164, 2.117], [3.196, 6.769, 1.129], [1.222, 6.826, 2.41], [10.479, 2.917, 7.194], [4.218, 4.493, 2.084], [5.63, 0.299, 9.495], [9.089, 10.313, 0.66], [8.23, 0.384, 9.598], [3.028, 0.562, 9.085], [7.967, 7.457, 7.716], [5.296, 2.094, 1.756], [5.851, 2.27, 5.578], [5.313, 6.805, 2.681], [2.49, 9.694, 1.472], [1.342, 9.406, 3.797], [2.915, 7.893, 7.4], [0.187, 1.905, 4.978], [6.31, 10.956, 2.464], [6.723, 2.655, 9.687], [1.835, 7.264, 5.353], [0.701, 9.836, 8.417], [7.507, 1.16, 0.679], [8.223, 4.428, 2.334], [7.557, 1.958, 3.121], [3.756, 6.138, 6.063], [2.152, 4.784, 10.798], [1.907, 9.492, 10.391], [7.52, 4.877, 9.943], [10.767, 9.71, 10.445], [5.719, 6.707, 7.791], [4.208, 9.542, 8.483], [6.327, 8.974, 3.733], [10.221, 7.294, 8.614], [0.041, 9.098, 6.016], [9.377, 9.314, 7.743], [0.12, 2.816, 2.809], [2.737, 2.363, 2.316], [0.319, 5.456, 9.405], [0.966, 0.373, 2.415], [5.5, 5.815, 0.239], [1.055, 6.749, 0.046], [10.054, 1.385, 11.241], [9.846, 5.094, 7.86], [1.519, 1.6, 7.183], [4.961, 10.807, 4.376], [8.03, 6.473, 0.69], [7.132, 4.056, 4.663]], "Si": [[6.905, 1.151, 9.053], [1.907, 1.64, 8.747], [0.729, 8.306, 4.815], [1.158, 10.019, 2.332], [5.342, 6.041, 6.365], [1.22, 1.915, 2.033], [8.719, 0.462, 11.141], [6.934, 6.113, 10.809], [10.787, 9.959, 7.276], [0.018, 1.662, 6.568], [4.221, 10.801, 9.482], [8.127, 3.391, 3.574], [4.544, 5.982, 1.538], [6.622, 1.228, 2.019], [8.58, 6.003, 2.13], [6.409, 7.374, 3.72], [3.994, 2.997, 1.508]]}}, "run_times": ["melt and quench on the learned potential PET-MAD-S 1.6 (with VASP's single points, to correct its pressure), 4 runs (101 to 104 atoms): 3,390 to 3,725 s each on 4 vCPUs (Intel Xeon).", "r²SCAN+rVV10 relaxation in VASP, 6 runs (96 to 104 atoms): 247 to 1,153 s each on 16 vCPUs (AMD EPYC, Intel Xeon).", "r²SCAN response to a field in VASP, 4 runs (101 to 104 atoms): 919 to 1,781 s each on 16 vCPUs (AMD EPYC).", "r²SCAN response to a field in VASP (again, by damped steps, as the Born charges had missed their sum rule), 3 runs (101 to 104 atoms): 1,245 to 2,632 s each on 16 vCPUs (AMD EPYC, Intel Xeon).", "r²SCAN+rVV10 force constants in VASP, 4 runs (101 to 104 atoms): 441 to 637 s each on 16 vCPUs (AMD EPYC, Intel Xeon).", "r²SCAN+rVV10 elastic constants in VASP, 6 runs (96 to 104 atoms): 636 to 1,100 s each on 16 vCPUs (AMD EPYC, Intel Xeon).", "HSE06 levels in VASP, 4 runs (101 to 104 atoms): 143 to 245 s each on 16 vCPUs (AMD EPYC).", "r²SCAN optical spectrum in VASP, 4 runs (101 to 104 atoms): 465 to 765 s each on 16 vCPUs (AMD EPYC, Intel Xeon).", "melt and quench on the learned potential PET-MAD-S 1.6, 2 runs (96 to 104 atoms): 4,275 to 4,568 s each on 4 vCPUs (AMD EPYC)."]}